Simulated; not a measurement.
{"formula": "Ba5Ga2As6", "space_group": "Pbam", "property": "band gap", "method": {"name": "HSE06, without phonons or spin–orbit coupling, but for the values that name the coupling", "program": "dft", "known_error": "In our tests on 27 semiconductors to which it gave under 1 eV, HSE06 missed the measured gap by 0.2 eV on average."}, "notes": ["HSE06's band edges were sought on its k-mesh, at points where the ground state's bands lie at or near their edges, and where its own levels pointed to a narrower gap. So a place that symmetry doesn't fix is usually taken from those bands, and is only rough.", "The change that spin–orbit coupling makes to the gap is from HSE06 made self-consistent with it.", "Coordinates of k are in the reciprocal axes of the conventional cell."], "caution": "The crystal's structure or ground state is in some doubt; see the notes after the results.", "structure": {"cell": {"a": 12.716, "b": 14.354, "c": 4.387}, "sites": [["Ba", "2a", 0, 0, 0], ["Ba", "4g", 0.0821, 0.2577, 0], ["Ba", "4g", 0.1739, 0.5141, 0], ["Ga", "4h", 0.1832, 0.7088, 0.5], ["As", "4g", 0.1643, 0.8041, 0], ["As", "4h", 0.0045, 0.4136, 0.5], ["As", "4h", 0.161, 0.1029, 0.5]], "relaxed_in": "r²SCAN+rVV10", "starting_structure": "a calculated one from the Alexandria database"}, "values": {"band_gap_eV": 0.34, "gap_type": "indirect, but nearly direct", "valence_top_at": "near k = (0, 0.44, 0)", "conduction_bottom_at": "near k = (0, 0.3, 0)", "least_direct_gap_eV": 0.35, "least_direct_gap_at": "near k = (0, 0.37, 0)", "band_gap_with_spin_orbit_eV": 0.32, "least_direct_gap_with_spin_orbit_eV": 0.33}, "ground_state": {"method": "r²SCAN+rVV10", "program": "dft", "energy_above_hull_meV_per_atom": 57, "band_gap_eV": 0.0, "magnetic_order": "none"}, "notes_on_the_results": {"notes": ["At their nearest, the two edges' k-points lie 0.06 Å⁻¹ apart.", "The remaining notes are on the crystal's structure and ground state.", "The ground state's bands, in r²SCAN+rVV10, touch or overlap only slightly, and that functional can close a real gap."]}, "run_times": {"this_property": ["HSE06 single point with band energies, 6 runs (26 atoms): from 35 s (10 k-points, bands at 7 k-points) to 58 s (10 k-points, bands at 9 k-points) on 32 vCPUs (AMD EPYC), summing to 4.7 min.", "r²SCAN+SOC single point with band energies (26 atoms, 40 k-points, with a search for the band edges over many further k-points): 85 s on 16 vCPUs (AMD EPYC).", "HSE06+SOC single point with band energies, 3 runs (26 atoms, 12 k-points): from 6.4 min (bands at 4 k-points) to 8.7 min (bands at 7 k-points) on 32 vCPUs (Intel Xeon), summing to 23 min.", "r²SCAN single point (26 atoms, 12 k-points): 14 s on 4 vCPUs (AMD EPYC).", "r²SCAN single point, 2 runs (26 atoms): 12 s (60 k-points) and 26 s (126 k-points) on 16 vCPUs (AMD EPYC).", "r²SCAN single point with band energies, 3 runs (26 atoms, 81 k-points): from 17 s (bands at 14 k-points) to 88 s (bands at 88 k-points) on 16 vCPUs (AMD EPYC), summing to 2.3 min.", "Together these used 16 vCPU-hours."]}}